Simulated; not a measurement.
{"formula": "Rb3TbDy2O6", "space_group": "C2/m", "property": "relaxed structure and formation energy", "method": {"name": "r²SCAN", "program": "our DFT code", "known_error": "On compounds of trivalent lanthanides with 4f in the core in our tests, it missed measured volumes by 1.5% and five formation enthalpies by 0.1 eV per atom on average. Its competing phases and elements may have used any of our builds. Put on one zero, their energies agreed within 0.13 meV per atom in nine of ten, but about one magnetic run in fifty ended in another state."}, "notes": ["A learned potential took the relaxation's first steps, and DFT finished it. No distortion of lower symmetry was looked for, except any that an order of spins or orbitals brings, so the crystal may be unstable against one.", "The hull is built from a list of measured and predicted phases of these elements, in the same method. Most of those were relaxed by a learned potential and then loosely by DFT, which in a few left the potential's cell as it was.", "A label such as Rb1 counts that element's sites, in the structure's order.", "The formation energy is relative to bcc Rb, hcp Tb (taken without spin, though weak 5d moments would lower that metal by about 20 meV per atom in r²SCAN with 4f frozen), hcp Dy (taken without spin, though weak 5d moments would lower that metal by about 20 meV per atom in r²SCAN with 4f frozen) and O₂ molecules.", "Our list of phases has no other structure of this formula, so none was compared.", "Tb and Dy are calculated as trivalent, with their 4f electrons held in the core, so those moments and levels are left out. Their PAW files are pslibrary's, regenerated with an added f projector that was set by agreement with VASP.", "Holding 4f in the core leaves false steps in formation energy from one lanthanide to the next. In our tests against measurement, and relative to La₂O₃, the sesquioxides in plain r²SCAN are bound too weakly by 0.4 eV for each Pr, 0.25 for Nd and 0.1 for Sm, and too strongly by up to 0.1 for Tb to Er and 0.2 for Tm. Gd's and Lu's, with 4f in the valence, are 0.15 and 0.2 too weak on that scale. The steps are smaller in alloys. The energy above the hull mostly cancels these steps. A frozen 4f shell overstates the lanthanides' contraction. In our r²SCAN tests against measured cells, insulators' volumes were typically 2% too large with Pr or Nd and 1 to 2% too small with Dy to Tm, against 0.5% too large with Y, La or Lu. Tb's filled 4f level can really lie above the anions' bands, and narrow the gap greatly. Tb₂O₃'s measured optical gap is 3.8 eV (quoted by Gillen et al., arXiv:1208.0503), while in our test HSE06 gave 5.1 with Tb's 4f shell frozen.", "The gap in r²SCAN is usually too narrow, unless a real 4f level lies inside it."], "structure": {"cell": {"a": 6.037, "b": 10.456, "c": 6.816, "beta": 107.17}, "sites": [["Rb", "2a", 0, 0, 0], ["Rb", "4g", 0, 0.3332, 0], ["Tb", "2d", 0, 0.5, 0.5], ["Dy", "4h", 0, 0.1667, 0.5], ["O", "4i", 0.2237, 0, 0.6761], ["O", "8j", 0.2262, 0.3325, 0.6761]], "relaxed_in": "r²SCAN", "before_relaxation": {"source": "a calculated one from the Alexandria database", "space_group": "C2/m", "cell": {"a": 6.096, "b": 10.559, "c": 6.872, "beta": 107.2}, "sites": [["Rb", "2a", 0, 0, 0], ["Rb", "4g", 0, 0.3333, 0], ["Tb", "2d", 0, 0.5, 0.5], ["Dy", "4h", 0, 0.1667, 0.5], ["O", "4i", 0.2238, 0, 0.6754], ["O", "8j", 0.2259, 0.3326, 0.6755]]}}, "values": {"formation_energy_eV_per_atom": -2.967, "energy_above_hull_meV_per_atom": 1, "band_gap_eV": 4.07, "gap_is_direct": false, "least_direct_gap_eV": 4.16, "density_g_per_cm3": 6.76, "volume_Å3_per_atom": 17.13, "magnetic_order_without_4f_moments": "none", "dimensions_of_bonding": 3, "is_polar": false, "nearest_neighbours_Å": {"Dy–O": 2.31, "Tb–O": 2.32, "Rb–O": 2.91}, "neighbours": {"Rb1": "6 O (2 at 2.91 and 4 at 2.92 Å)", "Rb2": "6 O (2 at 2.91 and 4 at 2.92 Å)", "Tb": "6 O at 2.32 Å [TbO₆ octahedron, angles 82 to 98°]", "Dy": "6 O at 2.31 Å [DyO₆ octahedron, angles 82 to 98°]", "O1": "2 Dy at 2.31 Å, 1 Tb at 2.32 Å and 3 Rb (1 at 2.91 and 2 at 2.92 Å)", "O2": "2 Dy at 2.31 Å, 1 Tb at 2.32 Å and 3 Rb (1 at 2.91 and 2 at 2.92 Å)"}, "shortest_distances_of_other_pairs_Å": {"Rb–Rb": 3.48, "Dy–Dy": 3.49, "Tb–Dy": 3.49, "Rb–Dy": 3.83, "Rb–Tb": 3.83}, "lowest_mixture_of_other_formulas": [{"formula": "RbDyO2", "space_group": "P6_3/mmc", "share_of_atoms": 0.667, "formation_energy_eV_per_atom": -2.978, "structure_is_by_analogy": true}, {"formula": "RbTbO2", "space_group": "R-3m", "share_of_atoms": 0.333, "formation_energy_eV_per_atom": -2.951, "structure_is_by_analogy": true}], "energy_above_that_mixture_meV_per_atom": 1}, "notes_on_the_results": {"notes": ["Through its 6 O, Tb shares edges with 6 Dy. Through its 6 O, Dy shares edges with 3 Tb and 3 Dy. That count leaves out Rb.", "The RbDyO₂ in the mixture lies 2 meV per atom below a measured form, which is in space group R-3m (COD 1528048).", "No moments survive from a start with parallel spins.", "The band gap is indirect, from Γ to the zone-boundary point k = (0, 1, 0). The least direct gap lies at a point near k = (0.5, 0.41, −0.5). Here k is in the reciprocal axes of the conventional cell."]}, "run_times": {"relaxation_and_ground_state": ["The learned potential PET-OMat, first guess at the structure, which DFT may not use (12 atoms): 10 s on 4 vCPUs (AMD EPYC).", "Our DFT code, r²SCAN single point, 2 runs (12 atoms): 19 s (48 k-points, spin-polarised) and 19 s (180 k-points) on 4 vCPUs (Intel Xeon).", "Our DFT code, r²SCAN relaxation (12 atoms, 48 k-points, 5 steps): 19 s on 4 vCPUs (Intel Xeon).", "Our DFT code, r²SCAN single point with band energies, 2 runs (12 atoms, 48 k-points): 6 s (bands at 118 k-points) and 6 s (bands at 106 k-points) on 16 vCPUs.", "Our DFT code, r²SCAN single point with band energies (12 atoms, 48 k-points, bands at 44 k-points): 22 s on 4 vCPUs (Intel Xeon).", "Together these used 9.1 vCPU-minutes."]}}